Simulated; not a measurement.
{"property": "formation energy and charge levels of a defect in a 2D semiconductor or insulator", "host": "monolayer MoS₂ (2H)", "formula": "MoS2", "defect": "Br on a site of S beside a vacancy on a site of S in the same plane of atoms", "symbol": "Br_S–v_S", "series": ["Atoms on a site of S, beside a vacancy on a site of S in the same plane of atoms, in monolayer MoS₂, with what is put in changing", "Monolayers with Br on the site of an anion beside a vacancy on the site of an anion in the same plane of atoms, with the host changing"], "method": "Plane-wave PAW DFT in our DFT code, on a free-standing monolayer that repeats only in its plane, with no symmetry and no vibrations. r²SCAN+rVV10 made 66 rough relaxations in a cell of 48 sites at one k-point, from different sites, remade bonds, random moves and net spins, and from the lowest neutral shapes among 120 relaxations in a learned potential. The search had no starts from the learned potential PET-MAD. In 3,051 other cases its starts gave a neutral form over 0.1 eV (4% of a typical gap) below the other first starts' in 1.0%, and such a form of another defect in 2.4%. That test covered only neutral states. r²SCAN+rVV10 relaxed the lowest few at each charge in the main cell of 108 sites at Γ, and HSE06, which has no dispersion here, relaxed the lowest few of those, and each charge's shape at the next. r²SCAN+rVV10 also tried HSE06's lowest. rev-vdW-DF2 relaxed only r²SCAN+rVV10's lowest, or failing that HSE06's. Each of these three functionals has its own lattice, which is held. Forces were brought under 0.025 eV/Å. The charges from −2 to +2 were tried. The screened hybrid is a single point on HSE06's structure. It is r²SCAN with a share of exact exchange that follows the sheet's calculated screening, from 6% at short range to 100% at long range. Spin–orbit coupling is only in the values that name it, which are single points with any moment along the normal. Each listed charge's lowest state in the main cell was tested by our DFT code's search for lower electronic states. A charged cell is corrected to a lone defect by our own form of the dielectric-slab correction (after Komsa and others, Phys. Rev. X 4, 031044), with r²SCAN+rVV10's static polarisabilities and the far atoms' potentials.", "lab_check_and_known_error": "This kind missed its lab check for levels, sites and ionisation energies, and passed it for the type of doping. The levels were measured by tunnelling in Mo and W dichalcogenides on substrates, while these sheets are free, and are themselves uncertain by 0.1 to 0.35 eV. With spin–orbit shifts added, HSE06's one-electron levels missed 21 measured depths by 0.30 eV on average (14% of the gap, against a mark of 10%), mostly by being shallower, and ordered 87% of clearly different pairs rightly. Its charge transition levels missed 12 by 0.29 eV (15%), the screened hybrid's by 0.27 (14%), and both ordered only 55% rightly. HSE06 had the measured type of doping in 24 of 26 cases, and the site, shape or spin in 10 of 14, some of them measured on thicker crystals, and two hosts' ionisation energies missed by 3% on average. Before doubtful measurements were set aside those were 25 of 29, 10 of 15 and, for three hosts, 6%. No formation energy was checked against a measurement. In r²SCAN+rVV10, and mostly in Mo and W dichalcogenides, a cell about twice as large moved formation energies and levels by 0.02 eV on average (under 1% of the mean energy or gap), though a shallow carrier's can move by 0.2. In that functional VASP repeated 49 formation energies to 0.02 eV on average (0.7% of their mean size), and 99 levels to under 0.01 eV (0.3% of the gap). In 59 cases from across this kind, a search with three times the starts found an HSE06 state that was over 0.1 eV lower (4% of a typical gap) at 10 of 195 charges, by up to 0.85 eV, though at none in a Mo or W dichalcogenide.", "definitions": "A defect counts as named while its guests stay near their sites and no other atom leaves its own by most of a bond. Other defects of the same atoms, such as swaps, weren't searched in full. Charge transition levels are thermodynamic, between the lowest shapes and spins found at each charge, and include the weakly screened energy of charging a sheet in vacuum. Of the band gaps, only the screened hybrid's and G₀W₀'s have that energy too, so a level just beyond another method's edge (a negative depth) can be inside a free sheet's gap. The screened hybrid's depths can be a few tenths of an eV too large, as its gap is mostly wider than G₀W₀'s and lacks spin–orbit coupling. A substrate or a dielectric would narrow the gap, and make donors and acceptors shallower. A carrier spreads over the cell if its mean weight on the outer half of the atoms is over 60% of that on all. A charge that is only such a carrier isn't counted, and a method that doesn't hold a charge has no value for its levels. A defect that is positive at mid-gap acts as a donor, and one that is negative as an acceptor, while a neutral one may still be a deep trap. There two charges are given where a level lies within 0.1 eV, and a neutral defect's spread carrier counts as given up. The screening length is 2π times the in-plane polarisability. One-electron levels are Kohn–Sham eigenvalues above that method's valence band, aligned by the far atoms with no charge correction. They're among the ten bands on either side of the last filled one, less those that spread over the cell. Without spin or spin–orbit coupling each holds two electrons. HSE06's solid reservoirs have r²SCAN+rVV10's cells, which are scaled to its own minimum unless they hold layers, chains or molecules. In a limit that is rich in one of the host's elements, the monolayer sets the other's, and no further compound is considered. A method in which the monolayer is unstable against its elements has no such limits. Heights count from the bent sheet, and nearest atoms are in Å from the defect's middle, with z along the normal. Moments are Hirshfeld's. A small v is a vacancy.", "notes": ["At the charge +2, r²SCAN+rVV10 didn't hold a further hole at the defect.", "In HSE06 the level to the charge -2 lies well inside the conduction band, and isn't listed."], "host_values": {"lattice_constants_Å": {"HSE06": [3.15], "r²SCAN+rVV10": [3.172], "rev-vdW-DF2": [3.17]}, "bonds_in_HSE06_Å": {"Mo–S": [2.39]}, "band_gap_eV": {"HSE06": 2.22, "screened hybrid": 2.75, "r²SCAN+rVV10": 1.77, "rev-vdW-DF2": 1.73, "r²SCAN+rVV10 with spin–orbit coupling": 1.73, "G₀W₀ from r²SCAN, on HSE06's structure": 2.49}, "valence_band_from_the_vacuum_eV": {"HSE06": -6.38, "screened hybrid": -6.66, "r²SCAN+rVV10": -6.16, "rev-vdW-DF2": -6.16, "r²SCAN+rVV10 with spin–orbit coupling": -6.12}, "static_screening_length_in_r²SCAN+rVV10_Å": 42.2, "formation_energy_eV_per_formula_unit": {"HSE06": -2.92, "r²SCAN+rVV10": -2.78, "rev-vdW-DF2": -2.68}}, "formation_energy_when_neutral_eV": {"from solid Br (Cmce) and α-S": {"HSE06": 4.06, "r²SCAN+rVV10": 4.14, "rev-vdW-DF2": 4.14}, "on the two limits": "They are lower bounds, since a guest's own compounds with the host's elements may form first, which can raise them by several eV.", "Mo-rich, with Br from solid Br (Cmce)": {"HSE06": 1.14, "r²SCAN+rVV10": 1.36, "rev-vdW-DF2": 1.46}, "S-rich, with Br from solid Br (Cmce)": {"HSE06": 4.06, "r²SCAN+rVV10": 4.14, "rev-vdW-DF2": 4.14}}, "energy_to_part_it_into_its_two_neutral_defects_eV": {"HSE06": 0.6, "r²SCAN+rVV10": 0.54, "rev-vdW-DF2": 0.51}, "charge_with_the_Fermi_level_at_mid_gap": {"HSE06": "0", "screened hybrid": "0", "r²SCAN+rVV10": "0", "rev-vdW-DF2": "0"}, "charges_stable_within_the_gap": {"HSE06": [1, 0, -1], "screened hybrid": [1, 0, -1]}, "charge_transition_levels": [{"transition": "(+1/0)", "from_the_vacuum_eV": {"HSE06": -5.58, "screened hybrid": -5.56, "r²SCAN+rVV10": -5.55, "rev-vdW-DF2": -5.52, "r²SCAN+rVV10 with spin–orbit coupling": -5.55}, "above_the_valence_band_eV": {"HSE06": 0.79, "screened hybrid": 1.1, "r²SCAN+rVV10": 0.61, "rev-vdW-DF2": 0.64, "r²SCAN+rVV10 with spin–orbit coupling": 0.57}, "below_the_conduction_band_eV": {"HSE06": 1.43, "screened hybrid": 1.65, "r²SCAN+rVV10": 1.16, "rev-vdW-DF2": 1.09, "r²SCAN+rVV10 with spin–orbit coupling": 1.16}}, {"transition": "(0/-1)", "from_the_vacuum_eV": {"HSE06": -4.46, "screened hybrid": -4.44, "r²SCAN+rVV10": -4.46, "rev-vdW-DF2": -4.44, "r²SCAN+rVV10 with spin–orbit coupling": -4.45}, "above_the_valence_band_eV": {"HSE06": 1.92, "screened hybrid": 2.22, "r²SCAN+rVV10": 1.7, "rev-vdW-DF2": 1.72, "r²SCAN+rVV10 with spin–orbit coupling": 1.67}, "below_the_conduction_band_eV": {"HSE06": 0.31, "screened hybrid": 0.53, "r²SCAN+rVV10": 0.06, "rev-vdW-DF2": 0.01, "r²SCAN+rVV10 with spin–orbit coupling": 0.06}}], "agreement_of_the_methods": "HSE06, r²SCAN+rVV10 and rev-vdW-DF2 agree on the sign of the formation energy from the elements, and span 0.08 eV, or 2% of the largest. HSE06, screened hybrid, r²SCAN+rVV10 and rev-vdW-DF2 agree on its charge at mid-gap. From the vacuum, the 4 functionals' (+1/0) levels span 0.06 eV, or 3% of HSE06's gap. From the vacuum, the 4 functionals' (0/-1) levels span 0.02 eV, or 1% of HSE06's gap.", "states": [{"charge": 1, "method": "HSE06", "net_spin_μB": 0, "structure": "One Br lies 0.26 Å outwards and 0.12 Å sideways from a site of S, with 3 Mo at 2.56, 2.58 and 2.61 Å. A site of S is empty, and around it Mo–Mo is 3.01, 3.03 and 3.06 Å, against 3.15 Å in the perfect sheet. The two sites are 3.15 Å apart, in one plane of atoms.", "Bader_charges_e": ["Br -0.37"], "one_electron_levels_in_the_gap_eV": {"HSE06": ["1.58: empty, 71% on Mo, 27% on S", "1.64: empty, 70% on Mo, 28% on S"], "r²SCAN+rVV10 with spin–orbit coupling": ["1.04 (×2): empty", "1.12 (×2): empty", "1.59 (×2): empty"]}, "charge_correction_eV": 0.78, "nearest_atoms": ["Br 0.76 -1.31 1.81", "Mo -0.80 -0.41 -0.03", "Mo 0.80 -3.25 0.06", "Mo 2.39 -0.48 0.02", "Mo 0.76 2.19 -0.07", "Mo -2.30 2.20 -0.08", "S 0.79 -1.42 -1.47", "S 0.76 3.97 1.50", "S -2.30 3.97 1.50", "S -3.84 1.32 1.50", "S -2.35 -1.33 1.52", "S 2.33 1.35 1.52", "S 2.40 -4.15 1.59", "S 3.98 -1.39 1.56", "S -0.77 1.30 -1.63", "S -0.79 -4.16 1.58"]}, {"charge": 0, "method": "HSE06", "net_spin_μB": 1, "structure": "One Br lies 0.25 Å outwards and 0.14 Å sideways from a site of S, with 3 Mo at 2.58 (×2) and 2.61 Å. A site of S is empty, and around it Mo–Mo is 3.00, 3.08 and 3.16 Å, against 3.15 Å in the perfect sheet. The two sites are 3.15 Å apart, in one plane of atoms.", "largest_moments_μB": ["Mo 0.62", "Mo 0.57", "Mo -0.22", "Mo -0.10"], "Bader_charges_e": ["Br -0.39"], "one_electron_levels_in_the_gap_eV": {"HSE06": ["0.71: up, filled, 71% on Mo, 28% on S", "2.03: up, empty, 72% on Mo, 26% on S", "0.17: down, filled, 68% on Mo, 31% on S", "1.98: down, empty, 70% on Mo, 27% on S", "2.13: down, empty, 72% on Mo, 24% on S"], "r²SCAN+rVV10 with spin–orbit coupling": ["0.12: filled", "0.81: filled", "1.46 (×2): empty", "1.56: empty"]}, "nearest_atoms": ["Br 0.75 -1.31 1.79", "Mo 0.82 -3.25 0.05", "Mo -2.27 2.18 -0.07", "Mo -0.84 -0.46 -0.07", "Mo 2.42 -0.47 0.01", "Mo 0.81 2.23 -0.13", "S 0.82 -1.42 -1.48", "S -2.26 3.96 1.50", "S -3.82 1.30 1.50", "S 0.79 3.98 1.49", "S 2.34 1.38 1.50", "S -2.36 -1.35 1.52", "S 2.41 -4.15 1.58", "S 3.99 -1.39 1.56", "S -0.78 -4.15 1.57", "S -0.75 1.29 -1.64"]}, {"charge": -1, "method": "HSE06", "net_spin_μB": 2, "structure": "One Br lies 0.26 Å outwards and 0.12 Å sideways from a site of S, with 3 Mo at 2.58 (×2) and 2.61 Å. A site of S is empty, and around it Mo–Mo is 3.09 (×2) and 3.15 Å, against 3.15 Å in the perfect sheet. The two sites are 3.15 Å apart, in one plane of atoms.", "largest_moments_μB": ["Mo 0.70", "Mo 0.68", "Mo 0.58", "Mo -0.11", "Mo -0.09", "Mo -0.08"], "Bader_charges_e": ["Br -0.41"], "one_electron_levels_in_the_gap_eV": {"HSE06": ["0.10: up, filled, 64% on Mo, 35% on S", "1.03: up, filled, 73% on Mo, 24% on S", "1.10: up, filled, 72% on Mo, 27% on S", "0.10: down, filled, 66% on Mo, 34% on S", "0.14: down, filled, 71% on Mo, 29% on S", "0.66: down, filled, 72% on Mo, 26% on S"], "r²SCAN+rVV10 with spin–orbit coupling": ["0.12 (×2): filled", "0.52: filled", "1.12: filled", "1.19: filled", "1.72: empty"]}, "charge_correction_eV": 0.73, "nearest_atoms": ["Br 0.76 -1.31 1.80", "Mo 0.81 -3.25 0.05", "Mo -0.80 -0.46 -0.07", "Mo 2.42 -0.47 0.00", "Mo 0.82 2.19 -0.14", "Mo -2.33 2.22 -0.13", "S 0.82 -1.43 -1.50", "S 0.77 3.95 1.47", "S -2.29 3.97 1.49", "S -3.84 1.32 1.48", "S -2.35 -1.34 1.51", "S 2.33 1.36 1.51", "S 2.40 -4.15 1.58", "S -0.79 -4.15 1.57", "S 3.98 -1.39 1.55", "S -0.77 1.29 -1.65"], "next_states_found": [{"higher_by_eV": {"HSE06": 0.11}, "net_spin_μB": 0, "structure": "One Br lies 0.27 Å outwards and 0.13 Å sideways from a site of S, with 3 Mo at 2.59 (×2) and 2.62 Å. A site of S is empty, and around it Mo–Mo is 3.10 (×2) and 3.15 Å, against 3.15 Å in the perfect sheet. The two sites are 3.15 Å apart, in one plane of atoms. Its moments are opposed (a broken-symmetry state), so this isn't a true gap between multiplets."}, {"higher_by_eV": {"HSE06": 0.13}, "net_spin_μB": 0, "structure": "One Br lies 0.27 Å outwards and 0.19 Å sideways from a site of S, with 3 Mo at 2.63 (×2) and 2.67 Å. A site of S is empty, and around it Mo–Mo is 2.83, 3.11 and 3.21 Å, against 3.15 Å in the perfect sheet. The two sites are 3.15 Å apart, in one plane of atoms."}]}], "run_times": ["r²SCAN+rVV10 single point in our DFT code (48 atoms): 16 s on 4 vCPUs (AMD EPYC).", "r²SCAN+rVV10 rough relaxations of the search, up to eight in turn, in our DFT code, 18 runs (47 atoms): 27 to 1,747 s each on 4 vCPUs (AMD EPYC 9755).", "relaxations with a learned potential, and not DFT (47 atoms): 2 s on one shared H100.", "r²SCAN+rVV10 single point in our DFT code, 6 runs (107 to 108 atoms): 25 to 110 s each on 16 vCPUs (AMD EPYC, AMD EPYC 9755).", "r²SCAN+rVV10 relaxation in our DFT code, 9 runs (107 atoms): 78 to 188 s each on 16 vCPUs (AMD EPYC 9755).", "HSE06 single point in our DFT code (108 atoms): 13 s on one H200.", "HSE06 relaxation in our DFT code, 8 runs (107 atoms): 11 to 33 s each on one H100.", "HSE06 search for a lower electronic state in our DFT code, 4 runs (107 atoms): 31 to 40 s each on one H100.", "r²SCAN+rVV10 search for a lower electronic state in our DFT code, 5 runs (107 atoms): 299 to 1,024 s each on 16 vCPUs (AMD EPYC 9755, Intel Xeon 6975P-C).", "screened hybrid single point in our DFT code (108 atoms): 22 s on one H200.", "screened hybrid single point with a search for a lower electronic state in our DFT code, 4 runs (107 atoms): 31 to 90 s each on one H100.", "rev-vdW-DF2 single point in our DFT code (108 atoms): 21 s on 16 vCPUs (AMD EPYC).", "rev-vdW-DF2 relaxation with a search for a lower electronic state in our DFT code, 4 runs (107 atoms): 72 to 258 s each on 16 vCPUs (AMD EPYC 9755, Intel Xeon 6975P-C).", "r²SCAN+rVV10 spin–orbit single point in our DFT code (108 atoms): 10 s on one H200.", "r²SCAN+rVV10 spin–orbit single point with a search for a lower electronic state in our DFT code, 4 runs (107 atoms): 15 to 35 s each on one H100."]}